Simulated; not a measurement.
{"formula": "Co2ZrIn", "space_group": "Fm-3m", "property": "optical response and colour of a metal", "method": {"name": "r²SCAN", "program": "dft", "known_error": "In our tests on 21 metals, its reflectance near 633 nm missed the measured one by 4 percentage points in the median, but by 19 to 28 in copper, TiN and AuAl₂, and in an earlier test by 38 in VN."}, "notes": ["The spectrum is that of independent particles, without local fields or spin–orbit coupling. The free electrons' damping isn't calculated, but taken as 0.1 eV. The transitions between bands are smeared by 0.1 eV, and their lifetimes, which would smooth peaks and dips, are left out.", "A reflectance is a flat surface's at normal incidence, and the colour is that of its mirror reflection in daylight. They and ε are means over polarisations. The film is free-standing and has that mean ε, and the sunlight is AM1.5G. The sphere is far smaller than the wavelength, and a value for a range is a mean over photon energy. The dip is the lowest clear local minimum from 390 to 750 nm, and its place is only rough.", "These are the figures of the magnetic order that is given, and can change much with that order. The plasma energy and colour can be far off if the moments are false. Its magnetic order, with its orbitals, has less symmetry than the structure, and so adds to any difference between polarisations. Domains, or warmth, would average that part out.", "The lowest plasmon is taken as the first energy at which ε₁ rises through zero with an ε₂ under 2, or under 5 if that zero is sharp. The strongest peak of energy loss can lie far higher. Over 8 eV ε₁ often grazes zero, so the plasmon can be many eV wide, and another zero could have counted. Its energy hasn't been tested against measurement.", "The remaining notes are on the crystal's structure and ground state.", "r²SCAN can give a metal moments that are too large, or that the real one lacks, and can choose the wrong order."], "caution": "The crystal's structure or ground state is in some doubt; see the notes after the results.", "structure": {"cell": {"a": 6.3}, "sites": [["Co", "8c", 0.25, 0.25, 0.25], ["Zr", "4a", 0, 0, 0], ["In", "4b", 0.5, 0.5, 0.5]], "relaxed_in": "r²SCAN", "starting_structure": "a calculated one from the Open Quantum Materials Database"}, "values": {"unscreened_plasma_energy_of_free_electrons_eV": 3.73, "polarisation_of_plasmon_and_onset": "in the direction in which the crystal conducts best", "lowest_plasmon_eV": 14.48, "interband_onset_eV": null, "reflectance_percent": {"450 nm": 51, "550 nm": 47, "633 nm": 45, "650 nm": 45}, "permittivity_at_633_nm": {"ε1": 12, "ε2": 18}, "dip_in_reflectance": {"wavelength_nm": 630, "reflectance_percent": 45}, "interband_ε2": {"0.5 eV": 19, "0.75 eV": 18, "1 eV": 18, "1.25 eV": 15, "1.5 eV": 15, "2 eV": 18, "3 eV": 16, "5 eV": 9.2}, "colour_CIELAB": {"L*": 74, "a*": -1, "b*": -4, "C*": 4}, "sunlight_absorbed_by_an_opaque_piece_percent": 50, "daylight_through_a_10_nm_film_percent": 22, "width_of_hyperbolic_range_eV": null, "absorption_of_a_small_sphere_in_water_um2_per_um3": {"400 to 700 nm": 10, "700 to 1350 nm": 5.6}, "mean_interband_ε2_from_800_to_2500_nm": 17}, "ground_state": {"method": "r²SCAN", "program": "dft", "energy_above_hull_meV_per_atom": 0, "magnetic_order": "antiferromagnetic"}, "notes_on_the_results": {"notes": ["The free electrons' plasma energy is 3.73 eV (4.5 along a, 4.5 along b and 1.2 along c). The plasmon is given for light polarised in the direction in which the crystal conducts best. That polarisation's ε₁ first rises through zero at 1.28 eV, but with an ε₂ of 18 that is too damped to count as a plasmon. The lowest zero that is sharp, or has little loss, is the plasmon at 14.48 eV.", "Up to 8 eV, the mean ε₂ of the transitions between bands has a local peak of 23 at 2.6 eV. For light polarised in the direction in which the crystal conducts best, the ε₂ of the transitions between bands is already over 1 at 0.3 eV, the lowest energy that is looked at, so no onset is given. A clear window, in which it stays under 1 just above the plasmon, is looked for only where the plasmon lies under 5 eV.", "At 633 nm, by axis, ε is 7.7 + 12i along a, 7.7 + 12i along b and 19 + 29i along c. Depending on the polarisation, the reflectance runs from 40 to 55%, a contrast of 15 points.", "The absorption of a small sphere of it in water has no strong, clear peak between 0.5 and 5 eV, but rises to 54 μm² per μm³ by 5 eV. The sphere's plasmon needs ε₁ near −3.5 and a small ε₂.", "From 0.3 eV, the lowest energy that is looked at, to 0.59 eV the crystal is hyperbolic: ε₁ is negative for one polarisation and positive for another, and in both larger in size than ε₂. The loss matters least at 0.41 eV, where ε is −80 + 50i along a and 25 + 15i along c. Its upper end is set by the negative ε₁, and just beyond it ε is −28 + 29i along a.", "The order of its spins splits polarisations that the structure makes alike, so its contrast between polarisations and any hyperbolic range may owe something to that order, and aren't given as values.", "The remaining notes are on the crystal's structure and ground state.", "In its magnetic order, a distortion strains the crystal by up to 1.9%, which is averaged out in the structure that is given."]}, "run_times": {"this_property": ["r²SCAN single point with independent-particle optics (8 atoms, 720 k-points, 180-point k-mesh for the optics, 129 bands, k·p interpolation between the k-points, spin-polarised): 3.0 min on 4 vCPUs (AMD EPYC)."]}}